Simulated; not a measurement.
{"formula": "Ba3AlGe3", "space_group": "Imm2", "property": "Bader charges", "method": {"name": "r²SCAN, with Bader's analysis of the density", "program": "our DFT code", "known_error": "In our tests on over 100 crystals, our DFT code's and VASP's mean charges of an element differed by 0.01 e in the median, and by about 0.3 e at most, in perchlorates, where our DFT code's match a calculation with all the electrons."}, "notes": ["Sites are numbered by element in the order of the structure's list, and are given only where an element's atoms differ by 0.05 e or more.", "A Bader charge is not an oxidation state: in a salt it's usually smaller, and in an alloy it also counts how the atoms share the space.", "Our own script averages the atoms' charges, and gives any maximum of the density on a bond between two like atoms of a non-metal or metalloid to those atoms.", "Electrons between the atoms, as in an electride, count as an atom's unless the density has a maximum there."], "structure": {"cell": {"a": 4.305, "b": 5.102, "c": 19.826}, "sites": [["Ba", "2a", 0, 0, 0], ["Ba", "2a", 0, 0, 0.3661], ["Ba", "2b", 0, 0.5, 0.6757], ["Al", "2b", 0, 0.5, 0.2462], ["Ge", "2a", 0, 0, 0.5441], ["Ge", "2a", 0, 0, 0.8143], ["Ge", "2b", 0, 0.5, 0.1181]], "relaxed_in": "r²SCAN", "starting_structure": "a calculated one from the Alexandria database"}, "values": {"mean_charges_e": {"Ba": 1.14, "Al": 0.93, "Ge": -1.45}, "charges_of_unlike_sites_e": {"Ge1": -1.06, "Ge2": -2.09, "Ge3": -1.19}, "mean_basin_volumes_Å3": {"Ba": 30.9, "Al": 17.4, "Ge": 35.9}}, "ground_state": {"method": "r²SCAN", "program": "our DFT code", "energy_above_hull_meV_per_atom": 13, "magnetic_order": "none"}, "run_times": {"this_property": ["Our DFT code, r²SCAN single point with Bader charges (7 atoms, 480 k-points): 36 s on 4 vCPUs (AMD EPYC)."]}}